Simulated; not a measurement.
{"formula": "GaNb4S8", "space_group": "F-43m", "property": "relaxed structure and ground state", "method": {"name": "RPBE", "program": "dft", "in_general": "The crystal is relaxed with density functional theory in a plane-wave PAW code, using RPBE, a GGA functional, with spin. DFT starts from a learned potential's guess (PET-MAD or PET-OMat) where that lies near the starting structure, and from the starting structure too where the guess goes far. A few collinear magnetic orders are tried wherever a moment survives, and the relaxation keeps the starting symmetry unless such an order lowers it. All this is at 0 K, for perfectly ordered crystals, without zero-point energy, spin–orbit coupling, a Hubbard U or long-range dispersion forces."}, "structure": {"cell": {"a": 10.171}, "sites": [["Ga", "4a", 0, 0, 0], ["Nb", "16e", 0.3952, 0.3952, 0.3952], ["S", "16e", 0.1335, 0.1335, 0.1335], ["S", "16e", 0.6305, 0.6305, 0.6305]], "relaxed_in": "RPBE", "starting_structure": "a measured one from the Crystallography Open Database", "before_relaxation": {"space_group": "F-43m", "cell": {"a": 9.985}, "sites": [["Ga", "4a", 0, 0, 0], ["Nb", "16e", 0.3946, 0.3946, 0.3946], ["S", "16e", 0.1329, 0.1329, 0.1329], ["S", "16e", 0.6328, 0.6328, 0.6328]]}}, "values": {"volume_Å3_per_atom": 20.23, "density_g_per_cm3": 4.41, "formation_energy_eV_per_atom": -0.949, "band_gap_eV": 0.0, "magnetic_order": "none"}, "measured": ["Measured at 293 K: a = 9.985 Å (Pocha et al., Journal of the American Chemical Society, 2005; COD 4100183). The relaxed volume is 5.7% larger. In the measured cell, the relaxed fractional coordinates put every atom within 0.04 Å of its measured place."], "notes_on_the_results": {"notes": ["Relaxed GaNb₄S₈: space group F-43m, 13 atoms in the primitive cell, 20.23 Å³ per atom, 4.41 g/cm³", "Neighbours: Ga has 4 S at 2.35 Å [GaS₄ tetrahedron]. Nb has 6 S (3 at 2.42 and 3 at 2.69 Å) and 3 Nb at 3.02 Å [NbS₆ octahedron, uneven bonds, angles 77 to 102°]. S1 has 1 Ga at 2.35 Å and 3 Nb at 2.69 Å. S2 has 3 Nb at 2.42 Å.", "Formation energy: −0.949 eV per atom, from α-Ga (space group Cmce), bcc Nb (space group Im-3m) and orthorhombic S₈ (space group Fddd).", "Magnetism: no moments. No lower state came from starting with parallel or opposed spins.", "Band gap (RPBE): none, so it is a metal. The density of states at the Fermi level, averaged over about 0.1 eV, is 0.57 per eV per atom."]}, "run_times": {"this_calculation": ["RPBE single point, 10 runs: from 6 s (13 atoms, 5×5×5 k-mesh, light settings) to 67 s (26 atoms, 64 k-points, spin-polarised, light settings) on 4 vCPUs (Intel Xeon), summing to 3.2 min.", "RPBE single point (26 atoms, 64 k-points, spin-polarised, light settings): 15 s on 16 vCPUs (Intel Xeon).", "RPBE relaxation (13 atoms, 6×6×6 k-mesh, 5 steps): 21 s on 4 vCPUs (Intel Xeon).", "RPBE single point with band energies (13 atoms, 6×6×6 k-mesh, bands at 47 k-points): 23 s on 4 vCPUs (Intel Xeon).", "Together these used 20 vCPU-minutes."]}}